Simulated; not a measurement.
{"formula": "Sr2Pd4GaSn3", "space_group": "P-4m2", "property": "orbital make-up of the electronic states", "method": {"name": "r²SCAN, with Löwdin's projections of the states", "program": "our DFT code", "known_error": "In our tests on 61 crystals, our DFT code and VASP agreed within 0.05 eV on a centre and 1 point on a share nine times in ten, but another choice of orbitals often changes a share by 10 to 60% of itself, and typically moves a centre by 0.1 eV, or by 0.3 for an early metal's d and 0.7 for a metal's p."}, "notes": ["Our DFT code projects the states on free atoms' orbitals, made orthogonal by Löwdin's method, and our own script averages over energy, so counts and shares are approximate.", "A shell's centre is the mean energy of the middle 80% of its filled states, over all its element's atoms, and its marks are the means around their 10% and 90% points. Its count includes its share of the bonds, so a formally empty shell has one too.", "Energies are from the Fermi level, and states are counted down to −12 eV, or −17 for Ga 4s, Ga 4p, Sn 5s and Sn 5p. A shell may have gaps between its marks, so its centre is a mean and needn't be a level. Weight in a distant band can pull a mark far out, and the centre too.", "Densities of states are of both spins, and are converged to about 5%, except beside narrow peaks and in dips. Those at the Fermi level are averaged over about 0.1 eV, so beside a steep edge they take in its tail.", "The rest of the states lies in shells that aren't named, such as most elements' outer s, or in no orbital, as between the atoms. Most metals' empty p shells aren't projected on, so their neighbours' counts and shares take in part of that weight.", "The empty d shell of Sr is projected on for the shares, and not for the counts.", "The d shell of Sr is wide enough to take in part of the neighbours' states, so its weight at the Fermi level can be too high.", "These states are calculated without spin–orbit coupling, which would split Sn 5p."], "structure": {"cell": {"a": 4.594, "c": 10.672}, "sites": [["Sr", "2g", 0, 0.5, 0.2504], ["Pd", "1a", 0, 0, 0], ["Pd", "1b", 0.5, 0.5, 0], ["Pd", "2g", 0, 0.5, 0.623], ["Ga", "1c", 0.5, 0.5, 0.5], ["Sn", "1d", 0, 0, 0.5], ["Sn", "2g", 0, 0.5, 0.8739]], "relaxed_in": "r²SCAN", "starting_structure": "a calculated one from the Alexandria database"}, "values": {"filled_shells": {"Pd 4d": {"electrons_per_atom": 9.4, "centre_eV": -3.28, "lower_mark_eV": -4.5, "upper_mark_eV": -2.0}, "Ga 4s": {"electrons_per_atom": 1.4, "centre_eV": -6.14, "lower_mark_eV": -8.5, "upper_mark_eV": -1.5}, "Ga 4p": {"electrons_per_atom": 2.2, "centre_eV": -2.64, "lower_mark_eV": -6.6, "upper_mark_eV": -0.3}, "Sn 5s": {"electrons_per_atom": 1.5, "centre_eV": -7.57, "lower_mark_eV": -8.9, "upper_mark_eV": -2.1}, "Sn 5p": {"electrons_per_atom": 2.9, "centre_eV": -2.71, "lower_mark_eV": -4.9, "upper_mark_eV": -0.4}}, "states_at_the_fermi_level_per_eV_per_atom": 0.51, "mean_states_per_eV_per_atom_in_ranges_from_the_fermi_level": {"−1.5 to 0 eV": 0.49, "−0.3 to 0 eV": 0.53, "0 to 0.3 eV": 0.49, "0 to 1.5 eV": 0.41}, "shares_at_the_fermi_level_percent": {"Sn 5p": 36, "Pd 4d": 20, "Sr 4d": 20, "Ga 4p": 12, "Sn 5s": 3, "Ga 4s": 1, "the rest": 7}, "states_at_the_fermi_level_per_eV_per_atom_of_its_element": {"Sr 4d": 0.51, "Pd 4d": 0.26, "Ga 4s": 0.054, "Ga 4p": 0.62, "Sn 5s": 0.053, "Sn 5p": 0.61}}, "ground_state": {"method": "r²SCAN", "program": "our DFT code", "energy_above_hull_meV_per_atom": 26, "magnetic_order": "none"}, "notes_on_the_results": {"notes": ["Within 1.5 eV of the Fermi level the density of states, per eV and atom and averaged over about 0.1 eV, is highest (0.58) at −0.55 eV. Within 1.5 eV of the Fermi level it is lowest (0.34) at the lower end of that range."]}, "run_times": {"this_property": ["Our DFT code, r²SCAN single point with density of states, 2 runs (10 atoms, 256 k-points, 1,176-point k-mesh for the density of states): 41 to 43 s each on 16 vCPUs (AMD EPYC).", "Of these, the runs added for the analysis of the shells (methods run: r²SCAN) used 11 vCPU-minutes.", "Of these, the runs added for the analysis of the Fermi level (methods run: r²SCAN) used 11 vCPU-minutes.", "A calculation may also rest on runs that weren't added for it."]}}